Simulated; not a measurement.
{"material": "Ti₂AlN on Ge(111)", "family": "metallic compounds on silicon and germanium", "design": {"semiconductor": "Ge", "face": "(111)", "contact": "Ti2AlN"}, "name": "Ti₂AlN on Ge(111)", "semiconductor": "Ge", "semiconductor_face": "(111)", "contact": "Ti2AlN", "contact_structure": "MAX phase", "contact_space_group": "P6_3/mmc", "spin": "none, so any magnetic order is left out", "terminating_element": null, "segregated_element": null, "method": "Periodic cells of alternating semiconductor and contact, each with two interfaces and its own orientation of the contact, which takes the strain. The learned potential PET-MAD chose each cell's endings and arrangement. Our DFT code then relaxed all but the semiconductor's middle in r²SCAN (PAW, 480 eV). A barrier joins r²SCAN's Fermi level to the bulk's HSE06 band edges through the electrostatic potential in that middle, with spin–orbit coupling in the valence edge. It and the interface energy are means of the cell's two interfaces. The interface energy is against the bulk semiconductor and the strained contact, whose strain energy is the learned potential's, at the chemical potentials given, which are in the middle of any range that is left free, and against the pure element for any added atoms. That with no reservoir has each cell at the potentials that favour it least, of those that the two crystals allow. A relaxation has settled once its forces are under 0.12 eV/Å and the next step promises under 0.03 eV, or once they are under 0.35 eV/Å and two steps have gained under 0.03 eV.", "check_against_measurements": {"summary": "This method failed its comparison with measurements on such contacts. Against published barriers of 12 compound contacts on Si and Ge, half of them sputtered nitrides and most with one reading, it was 0.30 eV off (root mean square). The difference between two contacts was 0.36 eV off, which is worse than the 0.26 eV of predicting none, and had the right sign in only 7 of 18 pairs that differ by 0.2 eV or more. Three of the nitrides, including the worst miss, had an amorphous layer at the interface, which the calculation lacks, but it fails without them too. SiGe and interface energies are unchecked. So these values are this method's, and aren't known to be a real contact's.", "properties": {}}, "known_limit": "In the comparison with measurements, six of the seven contacts on Ge whose electron barriers were calculated under 0.35 eV measure 0.49 to 0.60 eV. So a low calculated electron barrier on Ge, or a high one for holes, is probably not a real contact's.", "notes": ["every interface is clean and at 0 K; the search lets the outer 3 to 4 Å of each crystal mix, which for a reactive metal can take up most or all of the contact, as that may be only 11 Å thick", "the search is short and can miss the lowest arrangement, and the barriers have no image lowering or band bending", "the k-mesh is shifted to leave out the zone's centre, so states at a band's very edge aren't sampled; a negative barrier means that the Fermi level lies in the band, and its size is rough", "VASP supplied the band edges' small steps from the k-mesh to the true extrema, and the spin–orbit shift"], "caution": "Some of these results are doubtful; see the notes after them.", "electron_barrier_eV": 0.42, "hole_barrier_eV": 0.23, "hse06_band_gap_eV": 0.65, "interface_energy_J_per_m2": -0.71, "interface_energy_with_no_reservoir_J_per_m2": 1.5, "values_are": "means over the cells", "cells_without_a_result": 0, "barrier_standard_error_eV": 0.12, "barrier_standard_error_is": "from the difference between a cell's two interfaces", "chemical_potentials_against_the_elements_eV": {"Ge": 0.0, "Ti": -0.86, "Al": -1.73, "N": -1.73}, "cells": [{"contact_face": "(0001)", "contact_strains_percent": [1.9, 1.9], "area_angstrom2": 55.8, "formula": "Al14Ge60N21Ti44", "electron_barrier_eV": 0.37, "hole_barrier_eV": 0.28, "interface_energy_J_per_m2": -0.65, "depth_of_the_deepest_atom_whose_bonding_differs_from_the_bulks_angstrom": 4.0, "k_mesh": [4, 4, 1], "largest_force_eV_per_angstrom": 0.094, "relaxation_settled": true, "thickest_mixed_layer_angstrom": 0.5, "contact_atoms": 79, "contact_atoms_over_3.6_angstrom_from_the_semiconductors": 57, "structure_from_the_learned_potential": {"lattice_angstrom": [[8.027, 0.0, 0.0], [-4.013, 6.951, 0.0], [2.001, -1.154, 41.925]], "species": ["Ti", "Ti", "Ti", "Ti", "Ti", "Ti", "Ti", "N", "N", "N", "N", "N", "N", "N", "Ti", "Ti", "Ti", "Ti", "Ti", "Ti", "Ti", "Ge", "Ge", "Ge", "Ge", "Ge", "Ge", "Ti", "Ge", "Ge", "Ge", "Ge", "Ge", "Ge", "Ge", "Ge", "Ge", "Ge", "Ge", "Ge", "Ge", "Ge", "Ge", "Ge", "Ge", "Ge", "Ge", "Ge", "Ge", "Ge", "Ge", "Ge", "Ge", "Ge", "Ge", "Ge", "Ge", "Ge", "Ge", "Ge", "Ge", "Ge", "Ge", "Ge", "Ge", "Ge", "Ge", "Ge", "Ge", "Ge", "Ge", "Ge", "Ge", "Ge", "Ge", "Ge", "Ti", "Ge", "Ge", "Ge", "Ge", "Ge", "Ge", "Ti", "Ti", "Ti", "Ti", "Ti", "Ti", "Ti", "N", "N", "N", "N", "N", "N", "N", "Ti", "Ti", "Ti", "Ti", "Ti", "Ti", "Ti", "Al", "Al", "Al", "Al", "Al", "Al", "Al", "Ti", "Ti", "Ti", "Ti", "Ti", "Ti", "Ti", "N", "N", "N", "N", "N", "N", "N", "Ti", "Ti", "Ti", "Ti", "Ti", "Ti", "Ti", "Al", "Al", "Al", "Al", "Al", "Al", "Al"], "cartesian_positions_angstrom": [[6.026, 1.158, -15.41], [4.315, 6.123, -15.387], [-1.432, 4.144, -15.387], [3.726, 3.149, -15.385], [-0.857, 7.109, -15.386], [1.438, 5.122, -15.386], [0.875, 2.154, -15.385], [5.434, 2.829, -14.264], [0.865, 6.766, -14.264], [3.753, 7.791, -14.264], [-2.001, 5.795, -14.225], [3.154, 4.805, -14.238], [2.591, 1.825, -14.237], [0.293, 3.804, -14.239], [4.324, 1.47, -13.135], [2.597, 6.485, -13.135], [4.85, 4.495, -13.063], [7.143, 2.481, -13.136], [-0.285, 5.429, -13.062], [-2.54, 7.464, -13.061], [2.013, 3.479, -13.065], [4.234, 6.292, -11.014], [-0.662, 7.103, -11.017], [3.916, 2.959, -11.001], [-1.533, 3.994, -11.022], [0.612, 2.09, -11.005], [1.523, 5.384, -11.0], [6.036, 1.164, -10.558], [-0.124, 6.971, -8.591], [2.015, 3.474, -9.028], [3.963, 4.529, -7.771], [0.057, -0.124, -8.59], [-1.916, 3.583, -8.598], [6.026, 1.164, -7.862], [1.952, 1.259, -7.77], [0.126, 4.637, -7.771], [2.007, 1.158, -5.325], [0.0, 4.634, -5.325], [6.02, 1.158, -5.325], [4.013, 4.634, -5.325], [4.013, 2.317, -4.506], [2.007, 5.793, -4.506], [0.0, 2.317, -4.506], [-2.007, 5.793, -4.506], [4.013, 2.317, -2.048], [2.007, 5.793, -2.048], [0.0, 2.317, -2.048], [-2.007, 5.793, -2.048], [-2.007, 3.476, -1.229], [-4.013, 6.951, -1.229], [2.007, 3.476, -1.229], [0.0, 6.951, -1.229], [6.02, 3.476, 1.229], [4.013, 6.951, 1.229], [2.007, 3.476, 1.229], [0.0, 6.951, 1.229], [0.0, 4.634, 2.048], [2.007, 1.158, 2.048], [4.013, 4.634, 2.048], [6.02, 1.158, 2.048], [0.0, 4.634, 4.506], [2.007, 1.158, 4.506], [4.013, 4.634, 4.506], [6.02, 1.158, 4.506], [2.007, 5.793, 5.325], [4.013, 2.317, 5.325], [-2.007, 5.793, 5.325], [0.0, 2.317, 5.325], [-2.13, 5.79, 7.772], [0.056, 2.216, 7.774], [2.055, 5.896, 7.771], [4.008, 2.317, 7.857], [-1.883, 3.458, 8.594], [-0.088, 6.848, 8.594], [1.953, 3.597, 8.595], [8.018, -0.003, 9.025], [4.014, 2.322, 10.55], [6.119, 0.524, 11.0], [1.405, 1.395, 11.002], [4.519, 5.047, 11.003], [-1.325, 3.327, 11.015], [-0.468, 6.443, 11.017], [1.799, 4.144, 11.019], [-1.711, 5.007, 13.06], [1.177, 5.941, 13.059], [0.544, 2.97, 13.06], [0.003, 0.005, 13.064], [5.716, 2.013, 13.13], [3.436, 3.949, 13.13], [2.899, 1.004, 13.131], [0.002, 4.64, 14.222], [-2.291, 6.632, 14.232], [2.872, 5.63, 14.232], [-0.577, 1.658, 14.233], [2.276, 2.646, 14.259], [5.164, 3.669, 14.259], [4.606, 0.655, 14.26], [4.589, 5.311, 15.381], [1.141, 1.326, 15.381], [6.316, 0.332, 15.381], [1.715, 4.31, 15.381], [-1.141, 3.322, 15.382], [-0.568, 6.289, 15.383], [4.015, 2.323, 15.405], [3.441, 3.985, 17.605], [-1.716, 4.975, 17.603], [0.004, 0.009, 17.606], [5.741, 1.996, 17.605], [1.15, 5.966, 17.603], [2.868, 0.998, 17.605], [0.576, 2.989, 17.603], [4.016, 2.325, 19.82], [-1.144, 3.319, 19.825], [4.589, 5.305, 19.826], [6.309, 0.339, 19.826], [1.722, 4.311, 19.825], [-0.571, 6.297, 19.825], [1.148, 1.332, 19.826], [5.162, 3.65, 20.961], [0.002, 4.643, 20.962], [-2.292, 6.629, 20.962], [-0.572, 1.663, 20.962], [2.869, 5.636, 20.962], [4.588, 0.671, 20.96], [2.295, 2.656, 20.961], [3.442, 3.979, 22.096], [-1.718, 4.973, 22.098], [0.002, 0.008, 22.103], [5.735, 1.994, 22.096], [1.149, 5.965, 22.098], [2.869, 1.001, 22.096], [0.575, 2.987, 22.098], [4.017, 2.324, 24.316], [-1.142, 3.319, 24.319], [4.593, 5.3, 24.316], [6.307, 0.338, 24.316], [1.722, 4.311, 24.319], [-0.568, 6.295, 24.319], [1.152, 1.335, 24.316]]}, "structure_relaxed_in_r2scan": {"lattice_angstrom": [[8.027, 0.0, 0.0], [-4.013, 6.951, 0.0], [1.993, -1.158, 41.925]], "species": ["Ti", "Ti", "Ti", "Ti", "Ti", "Ti", "Ti", "N", "N", "N", "N", "N", "N", "N", "Ti", "Ti", "Ti", "Ti", "Ti", "Ti", "Ti", "Ge", "Ge", "Ge", "Ge", "Ge", "Ge", "Ti", "Ge", "Ge", "Ge", "Ge", "Ge", "Ge", "Ge", "Ge", "Ge", "Ge", "Ge", "Ge", "Ge", "Ge", "Ge", "Ge", "Ge", "Ge", "Ge", "Ge", "Ge", "Ge", "Ge", "Ge", "Ge", "Ge", "Ge", "Ge", "Ge", "Ge", "Ge", "Ge", "Ge", "Ge", "Ge", "Ge", "Ge", "Ge", "Ge", "Ge", "Ge", "Ge", "Ge", "Ge", "Ge", "Ge", "Ge", "Ge", "Ti", "Ge", "Ge", "Ge", "Ge", "Ge", "Ge", "Ti", "Ti", "Ti", "Ti", "Ti", "Ti", "Ti", "N", "N", "N", "N", "N", "N", "N", "Ti", "Ti", "Ti", "Ti", "Ti", "Ti", "Ti", "Al", "Al", "Al", "Al", "Al", "Al", "Al", "Ti", "Ti", "Ti", "Ti", "Ti", "Ti", "Ti", "N", "N", "N", "N", "N", "N", "N", "Ti", "Ti", "Ti", "Ti", "Ti", "Ti", "Ti", "Al", "Al", "Al", "Al", "Al", "Al", "Al"], "cartesian_positions_angstrom": [[6.029, 1.167, -15.411], [4.322, 6.132, -15.377], [-1.427, 4.154, -15.38], [3.732, 3.164, -15.374], [-0.855, 7.112, -15.375], [1.438, 5.128, -15.38], [0.876, 2.162, -15.373], [5.445, 2.833, -14.246], [0.862, 6.775, -14.246], [3.748, 7.792, -14.247], [-1.996, 5.797, -14.193], [3.159, 4.812, -14.225], [2.596, 1.816, -14.23], [0.291, 3.808, -14.224], [4.332, 1.486, -13.13], [2.592, 6.497, -13.136], [4.85, 4.485, -13.042], [7.147, 2.477, -13.122], [-0.27, 5.43, -13.037], [-2.548, 7.471, -13.037], [2.015, 3.479, -13.07], [4.213, 6.343, -11.019], [-0.542, 7.107, -11.042], [3.873, 2.974, -11.001], [-1.587, 3.919, -11.03], [0.631, 2.119, -10.99], [1.578, 5.333, -10.991], [6.032, 1.204, -10.584], [-0.116, 6.953, -8.594], [2.002, 3.466, -9.011], [3.928, 4.548, -7.774], [0.069, -0.107, -8.597], [-1.951, 3.583, -8.591], [6.027, 1.16, -7.85], [1.965, 1.261, -7.774], [0.114, 4.614, -7.774], [2.007, 1.158, -5.325], [0.0, 4.634, -5.325], [6.02, 1.158, -5.325], [4.013, 4.634, -5.325], [4.013, 2.317, -4.506], [2.007, 5.793, -4.506], [0.0, 2.317, -4.506], [-2.007, 5.793, -4.506], [4.013, 2.317, -2.048], [2.007, 5.793, -2.048], [0.0, 2.317, -2.048], [-2.007, 5.793, -2.048], [-2.007, 3.476, -1.229], [-4.013, 6.951, -1.229], [2.007, 3.476, -1.229], [0.0, 6.951, -1.229], [6.02, 3.476, 1.229], [4.013, 6.951, 1.229], [2.007, 3.476, 1.229], [0.0, 6.951, 1.229], [0.0, 4.634, 2.048], [2.007, 1.158, 2.048], [4.013, 4.634, 2.048], [6.02, 1.158, 2.048], [0.0, 4.634, 4.506], [2.007, 1.158, 4.506], [4.013, 4.634, 4.506], [6.02, 1.158, 4.506], [2.007, 5.793, 5.325], [4.013, 2.317, 5.325], [-2.007, 5.793, 5.325], [0.0, 2.317, 5.325], [-2.12, 5.816, 7.774], [0.042, 2.216, 7.775], [2.092, 5.877, 7.773], [4.01, 2.317, 7.85], [-1.889, 3.478, 8.596], [-0.054, 6.845, 8.59], [1.941, 3.582, 8.599], [8.027, 0.01, 9.011], [4.016, 2.28, 10.583], [6.171, 0.509, 11.0], [1.389, 1.365, 10.988], [4.453, 5.101, 10.989], [-1.445, 3.328, 11.042], [-0.408, 6.513, 11.031], [1.818, 4.091, 11.02], [-1.724, 5.004, 13.036], [1.183, 5.949, 13.042], [0.553, 2.964, 13.037], [0.005, 0.004, 13.068], [5.714, 1.998, 13.127], [3.44, 3.938, 13.135], [2.898, 1.006, 13.123], [0.002, 4.638, 14.194], [-2.285, 6.627, 14.224], [2.874, 5.622, 14.225], [-0.576, 1.666, 14.228], [2.285, 2.643, 14.247], [5.17, 3.66, 14.245], [4.602, 0.65, 14.246], [4.595, 5.306, 15.378], [1.144, 1.321, 15.372], [6.314, 0.32, 15.372], [1.711, 4.303, 15.376], [-1.139, 3.323, 15.374], [-0.566, 6.281, 15.38], [4.018, 2.317, 15.41], [3.447, 3.982, 17.598], [-1.716, 4.971, 17.596], [0.002, -0.0, 17.596], [5.741, 1.98, 17.596], [1.144, 5.96, 17.595], [2.862, 0.984, 17.599], [0.575, 2.985, 17.594], [4.023, 2.313, 19.81], [-1.139, 3.306, 19.821], [4.594, 5.293, 19.815], [6.316, 0.328, 19.816], [1.73, 4.298, 19.816], [-0.563, 6.284, 19.819], [1.154, 1.319, 19.818], [5.159, 3.646, 20.962], [0.001, 4.639, 20.962], [-2.294, 6.626, 20.963], [-0.572, 1.658, 20.962], [2.869, 5.632, 20.962], [4.587, 0.669, 20.962], [2.295, 2.653, 20.961], [3.434, 3.985, 22.108], [-1.728, 4.98, 22.108], [-0.008, 0.014, 22.113], [5.725, 1.999, 22.107], [1.141, 5.973, 22.102], [2.861, 1.007, 22.105], [0.565, 2.994, 22.104], [4.012, 2.327, 24.328], [-1.142, 3.318, 24.329], [4.581, 5.295, 24.326], [6.3, 0.347, 24.328], [1.718, 4.306, 24.328], [-0.574, 6.292, 24.33], [1.153, 1.343, 24.326]]}}, {"contact_face": "(0001)", "contact_strains_percent": [-1.1, -1.1], "area_angstrom2": 97.6, "formula": "Al39Ge107N52Ti107", "electron_barrier_eV": 0.43, "hole_barrier_eV": 0.22, "interface_energy_J_per_m2": -0.74, "rough_electron_barriers_at_the_semiconductors_upper_and_lower_faces_from_the_field_in_its_middle_eV": [0.53, 0.32], "depth_of_the_deepest_atom_whose_bonding_differs_from_the_bulks_angstrom": 4.0, "k_mesh": [4, 4, 1], "largest_force_eV_per_angstrom": 0.106, "relaxation_settled": true, "thickest_mixed_layer_angstrom": 0.5, "contact_atoms": 198, "contact_atoms_over_3.6_angstrom_from_the_semiconductors": 169, "structure_from_the_learned_potential": {"lattice_angstrom": [[-2.007, 10.427, 0.0], [-8.027, -6.951, 0.0], [-2.164, 2.497, 49.213]], "species": ["Ti", "Ti", "Ti", "Ti", "Ti", "Ti", "Ti", "Ti", "Ti", "Ti", "Ti", "Ti", "Ti", "N", "N", "N", "N", "N", "N", "N", "N", "N", "N", "N", "N", "N", "Ti", "Ti", "Ti", "Ti", "Ti", "Ti", "Ti", "Ti", "Ti", "Ti", "Ti", "Ti", "Ti", "Ge", "Ge", "Ge", "Ge", "Ge", "Ge", "Ge", "Ge", "Ge", "Ge", "Ge", "Ti", "Ti", "Ge", "Ge", "Ge", "Ge", "Ge", "Ge", "Ge", "Ge", "Ge", "Ge", "Ge", "Ge", "Ge", "Ge", "Ge", "Ge", "Ge", "Ge", "Ge", "Ge", "Ge", "Ge", "Ge", "Ge", "Ge", "Ge", "Ge", "Ge", "Ge", "Ge", "Ge", "Ge", "Ge", "Ge", "Ge", "Ge", "Ge", "Ge", "Ge", "Ge", "Ge", "Ge", "Ge", "Ge", "Ge", "Ge", "Ge", "Ge", "Ge", "Ge", "Ge", "Ge", "Ge", "Ge", "Ge", "Ge", "Ge", "Ge", "Ge", "Ge", "Ge", "Ge", "Ge", "Ge", "Ge", "Ge", "Ge", "Ge", "Ge", "Ge", "Ge", "Ge", "Ge", "Ge", "Ge", "Ge", "Ge", "Ge", "Ge", "Ge", "Ge", "Ge", "Ge", "Ge", "Ti", "Ge", "Ge", "Ge", "Ge", "Ge", "Ge", "Ge", "Ge", "Ge", "Ge", "Ge", "Ge", "Ti", "Ti", "Ti", "Ti", "Ti", "Ti", "Ti", "Ti", "Ti", "Ti", "Ti", "Ti", "Ti", "N", "N", "N", "N", "N", "N", "N", "N", "N", "N", "N", "N", "N", "Ti", "Ti", "Ti", "Ti", "Ti", "Ti", "Ti", "Ti", "Ti", "Ti", "Ti", "Ti", "Ti", "Al", "Al", "Al", "Al", "Al", "Al", "Al", "Al", "Al", "Al", "Al", "Al", "Al", "Ti", "Ti", "Ti", "Ti", "Ti", "Ti", "Ti", "Ti", "Ti", "Ti", "Ti", "Ti", "Ti", "N", "N", "N", "N", "N", "N", "N", "N", "N", "N", "N", "N", "N", "Ti", "Ti", "Ti", "Ti", "Ti", "Ti", "Ti", "Ti", "Ti", "Ti", "Ti", "Ti", "Ti", "Al", "Al", "Al", "Al", "Al", "Al", "Al", "Al", "Al", "Al", "Al", "Al", "Al", "Ti", "Ti", "Ti", "Ti", "Ti", "Ti", "Ti", "Ti", "Ti", "Ti", "Ti", "Ti", "Ti", "N", "N", "N", "N", "N", "N", "N", "N", "N", "N", "N", "N", "N", "Ti", "Ti", "Ti", "Ti", "Ti", "Ti", "Ti", "Ti", "Ti", "Ti", "Ti", "Ti", "Ti", "Al", "Al", "Al", "Al", "Al", "Al", "Al", "Al", "Al", "Al", "Al", "Al", "Al"], "cartesian_positions_angstrom": [[-4.168, 7.269, -15.571], [-9.555, 1.657, -15.564], [-1.686, 5.657, -15.555], [-6.788, 5.937, -15.556], [-2.007, -0.204, -15.55], [-6.934, 2.983, -15.548], [-4.315, 4.32, -15.545], [-7.41, -5.82, -15.544], [-4.638, -1.542, -15.533], [-7.083, 0.047, -15.529], [-1.846, 2.724, -15.524], [-7.25, -2.889, -15.525], [-4.473, 1.388, -15.521], [-3.239, 8.707, -14.407], [-3.384, 5.755, -14.391], [-8.626, 3.083, -14.385], [-6.015, 4.425, -14.381], [-8.79, 0.137, -14.376], [-3.856, -3.069, -14.376], [-3.549, 2.806, -14.343], [-6.482, -4.402, -14.352], [-1.071, 1.215, -14.345], [-0.922, 4.147, -14.34], [-3.704, -0.121, -14.337], [-6.168, 1.478, -14.333], [-6.322, -1.461, -14.326], [-2.466, 7.201, -13.245], [-2.29, 10.11, -13.216], [-2.923, -1.644, -13.21], [-5.067, 5.851, -13.198], [-7.702, 4.518, -13.214], [-2.629, 4.251, -13.182], [-7.875, 1.56, -13.172], [-5.265, 2.929, -13.166], [-5.536, -2.997, -13.171], [-8.048, -1.372, -13.168], [-2.755, 1.277, -13.142], [-5.397, -0.014, -13.104], [-8.176, -4.316, -13.095], [-4.118, 7.223, -11.109], [-1.9, 5.752, -11.115], [-1.891, -0.354, -11.099], [-7.368, -5.929, -11.085], [-1.938, 2.785, -11.042], [-7.225, 0.039, -11.046], [-4.534, -1.596, -11.073], [-6.67, 5.781, -11.053], [-4.419, 1.628, -11.037], [-7.181, -2.767, -11.046], [-7.12, 2.992, -11.04], [-1.656, 8.591, -10.662], [-4.388, 4.338, -10.604], [-3.985, 0.02, -8.892], [-6.005, -3.493, -8.798], [-7.928, -6.816, -8.685], [-6.117, 3.401, -8.645], [-1.976, 3.387, -8.618], [-4.043, 7.002, -8.608], [-7.913, -0.006, -8.623], [-1.954, 8.126, -7.843], [-4.005, 4.621, -7.843], [-4.064, -2.256, -7.803], [-8.005, -2.342, -7.791], [-2.004, 1.088, -7.787], [-5.93, 1.125, -7.746], [-7.985, 4.686, -7.727], [-8.027, -2.317, -5.325], [-2.007, 8.11, -5.325], [-6.02, 1.158, -5.325], [-8.027, 4.634, -5.325], [-2.007, 1.158, -5.325], [-4.013, 4.634, -5.325], [-4.013, -2.317, -5.325], [-6.02, -1.158, -4.506], [-8.027, 2.317, -4.506], [-4.013, 2.317, -4.506], [-6.02, 5.793, -4.506], [-8.027, -4.634, -4.506], [-2.007, 5.793, -4.506], [-2.007, -1.158, -4.506], [-6.02, -1.158, -2.048], [-8.027, 2.317, -2.048], [-4.013, 2.317, -2.048], [-6.02, 5.793, -2.048], [-8.027, -4.634, -2.048], [-2.007, 5.793, -2.048], [-2.007, -1.158, -2.048], [-4.013, 0.0, -1.229], [-6.02, 3.476, -1.229], [-2.007, 3.476, -1.229], [-4.013, 6.951, -1.229], [-6.02, -3.476, -1.229], [-8.027, 0.0, -1.229], [-2.007, 10.427, -1.229], [-4.013, 0.0, 1.229], [-6.02, 3.476, 1.229], [-2.007, 3.476, 1.229], [-4.013, 6.951, 1.229], [-6.02, -3.476, 1.229], [-8.027, 0.0, 1.229], [0.0, 0.0, 1.229], [-2.007, 1.158, 2.048], [-4.013, 4.634, 2.048], [-8.027, -2.317, 2.048], [-2.007, 8.11, 2.048], [-4.013, -2.317, 2.048], [-6.02, 1.158, 2.048], [-8.027, 4.634, 2.048], [-2.007, 1.158, 4.506], [-4.013, 4.634, 4.506], [-8.027, -2.317, 4.506], [-2.007, 8.11, 4.506], [-4.013, -2.317, 4.506], [-6.02, 1.158, 4.506], [-8.027, 4.634, 4.506], [-8.027, -4.634, 5.325], [-2.007, 5.793, 5.325], [-6.02, -1.158, 5.325], [-8.027, 2.317, 5.325], [-2.007, -1.158, 5.325], [-4.013, 2.317, 5.325], [-6.02, 5.793, 5.325], [-6.038, 5.876, 7.785], [-8.079, 2.297, 7.744], [-6.101, -1.185, 7.78], [-1.975, 5.846, 7.779], [-2.007, -1.204, 7.761], [-4.04, 2.322, 7.875], [-6.028, -3.446, 8.859], [-2.033, 10.358, 8.718], [-4.064, -0.115, 8.61], [-1.928, 3.508, 8.604], [-6.145, 3.557, 8.604], [-7.968, -4.68, 7.825], [-3.991, 6.94, 8.743], [-8.017, 0.056, 8.817], [-4.102, 2.289, 10.606], [-4.469, -3.663, 11.049], [-3.884, 8.135, 11.04], [-6.931, -1.96, 11.053], [-9.268, 2.621, 11.041], [-3.972, 5.036, 11.068], [-6.533, 3.84, 11.074], [-6.6, 1.066, 11.046], [-1.35, 6.532, 11.062], [-4.283, -0.594, 11.068], [-1.582, 3.596, 11.089], [-7.159, -4.933, 11.085], [-1.833, 0.774, 11.086], [-5.402, -5.043, 13.164], [-4.765, 6.695, 13.161], [-5.229, -2.092, 13.152], [-2.148, 8.072, 13.13], [-7.87, -3.418, 13.181], [-7.56, 2.46, 13.171], [-0.028, 0.597, 13.185], [-7.681, -0.46, 13.177], [-4.924, 3.77, 13.215], [-2.296, 5.136, 13.197], [-5.059, 0.86, 13.206], [-2.609, -0.756, 13.183], [-2.475, 2.205, 13.223], [-6.164, -3.516, 14.346], [-5.705, 5.302, 14.359], [-8.338, 3.973, 14.358], [-3.538, -2.19, 14.349], [-3.072, 6.646, 14.354], [-6.0, -0.574, 14.355], [-8.483, 1.038, 14.352], [-0.766, 2.107, 14.374], [-8.625, -1.897, 14.367], [-0.922, -0.847, 14.359], [-5.866, 2.361, 14.378], [-3.233, 3.718, 14.393], [-3.376, 0.758, 14.383], [-4.466, -3.605, 15.537], [-7.089, -4.938, 15.547], [-6.635, 3.884, 15.55], [-6.93, -1.997, 15.543], [-9.256, 2.546, 15.54], [-3.85, 8.154, 15.538], [-4.007, 5.225, 15.555], [-1.375, 6.565, 15.544], [-6.782, 0.94, 15.549], [-4.311, -0.672, 15.549], [-1.528, 3.623, 15.562], [-1.687, 0.674, 15.559], [-4.161, 2.277, 15.564], [-2.306, 5.139, 17.787], [-2.459, 2.193, 17.79], [-2.614, -0.752, 17.785], [-4.778, 6.74, 17.784], [-4.934, 3.799, 17.788], [-5.086, 0.852, 17.787], [-5.238, -2.087, 17.783], [-5.393, -5.024, 17.784], [-7.557, 2.46, 17.784], [-7.708, -0.481, 17.785], [-7.858, -3.419, 17.786], [0.012, 0.588, 17.786], [-2.153, 8.076, 17.782], [-1.382, 6.559, 20.025], [-1.536, 3.618, 20.024], [-1.691, 0.676, 20.025], [-3.852, 8.162, 20.025], [-4.006, 5.222, 20.025], [-4.161, 2.28, 20.025], [-4.315, -0.661, 20.025], [-4.469, -3.602, 20.025], [-6.631, 3.885, 20.025], [-6.785, 0.944, 20.025], [-6.938, -1.997, 20.025], [-7.093, -4.938, 20.025], [-9.255, 2.548, 20.025], [-3.08, 6.648, 21.199], [-3.234, 3.708, 21.198], [-3.389, 0.766, 21.198], [-3.543, -2.175, 21.198], [-5.704, 5.311, 21.198], [-5.859, 2.371, 21.198], [-6.012, -0.57, 21.198], [-6.167, -3.511, 21.198], [-8.328, 3.975, 21.199], [-8.482, 1.034, 21.199], [-8.636, -1.907, 21.198], [-0.765, 2.103, 21.198], [-0.919, -0.838, 21.199], [-2.308, 5.133, 22.373], [-2.462, 2.192, 22.373], [-2.617, -0.749, 22.374], [-4.778, 6.737, 22.374], [-4.932, 3.796, 22.373], [-5.086, 0.855, 22.373], [-5.241, -2.085, 22.374], [-5.395, -5.026, 22.374], [-7.556, 2.46, 22.374], [-7.71, -0.481, 22.374], [-7.865, -3.422, 22.374], [0.007, 0.588, 22.374], [-2.154, 8.074, 22.374], [-1.381, 6.559, 24.608], [-1.535, 3.618, 24.608], [-1.69, 0.678, 24.608], [-3.851, 8.163, 24.608], [-4.005, 5.222, 24.608], [-4.159, 2.281, 24.608], [-4.314, -0.659, 24.608], [-4.468, -3.6, 24.608], [-6.629, 3.886, 24.608], [-6.783, 0.945, 24.608], [-6.938, -1.996, 24.608], [-7.092, -4.937, 24.608], [-9.253, 2.549, 24.608], [-2.309, 5.129, 26.846], [-2.464, 2.189, 26.847], [-2.618, -0.752, 26.847], [-4.779, 6.733, 26.846], [-4.934, 3.792, 26.846], [-5.088, 0.852, 26.847], [-5.242, -2.089, 26.847], [-5.396, -5.03, 26.846], [-7.558, 2.456, 26.846], [-7.712, -0.485, 26.846], [-7.866, -3.426, 26.847], [0.006, 0.584, 26.847], [-2.155, 8.07, 26.846], [-3.082, 6.646, 28.019], [-3.237, 3.706, 28.019], [-3.391, 0.765, 28.02], [-3.545, -2.176, 28.02], [-5.706, 5.31, 28.019], [-5.861, 2.369, 28.019], [-6.015, -0.572, 28.02], [-6.169, -3.512, 28.02], [-8.33, 3.973, 28.019], [-8.485, 1.032, 28.019], [-8.639, -1.908, 28.019], [-0.767, 2.102, 28.02], [-0.921, -0.839, 28.02], [-1.384, 6.558, 29.194], [-1.538, 3.618, 29.195], [-1.692, 0.677, 29.195], [-3.852, 8.161, 29.195], [-4.008, 5.221, 29.194], [-4.163, 2.282, 29.195], [-4.317, -0.66, 29.195], [-4.47, -3.602, 29.194], [-6.632, 3.884, 29.194], [-6.787, 0.944, 29.194], [-6.941, -1.997, 29.195], [-7.094, -4.938, 29.195], [-9.255, 2.547, 29.194], [-2.312, 5.14, 31.436], [-2.466, 2.201, 31.427], [-2.616, -0.75, 31.423], [-4.777, 6.732, 31.431], [-4.938, 3.804, 31.435], [-5.096, 0.864, 31.428], [-5.245, -2.088, 31.425], [-5.394, -5.03, 31.431], [-7.558, 2.464, 31.436], [-7.718, -0.474, 31.432], [-7.869, -3.421, 31.429], [0.013, 0.586, 31.428], [-2.15, 8.074, 31.433]]}, "structure_relaxed_in_r2scan": {"lattice_angstrom": [[-2.007, 10.427, 0.0], [-8.027, -6.951, 0.0], [-2.17, 2.542, 49.25]], "species": ["Ti", "Ti", "Ti", "Ti", "Ti", "Ti", "Ti", "Ti", "Ti", "Ti", "Ti", "Ti", "Ti", "N", "N", "N", "N", "N", "N", "N", "N", "N", "N", "N", "N", "N", "Ti", "Ti", "Ti", "Ti", "Ti", "Ti", "Ti", "Ti", "Ti", "Ti", "Ti", "Ti", "Ti", "Ge", "Ge", "Ge", "Ge", "Ge", "Ge", "Ge", "Ge", "Ge", "Ge", "Ge", "Ti", "Ti", "Ge", "Ge", "Ge", "Ge", "Ge", "Ge", "Ge", "Ge", "Ge", "Ge", "Ge", "Ge", "Ge", "Ge", "Ge", "Ge", "Ge", "Ge", "Ge", "Ge", "Ge", "Ge", "Ge", "Ge", "Ge", "Ge", "Ge", "Ge", "Ge", "Ge", "Ge", "Ge", "Ge", "Ge", "Ge", "Ge", "Ge", "Ge", "Ge", "Ge", "Ge", "Ge", "Ge", "Ge", "Ge", "Ge", "Ge", "Ge", "Ge", "Ge", "Ge", "Ge", "Ge", "Ge", "Ge", "Ge", "Ge", "Ge", "Ge", "Ge", "Ge", "Ge", "Ge", "Ge", "Ge", "Ge", "Ge", "Ge", "Ge", "Ge", "Ge", "Ge", "Ge", "Ge", "Ge", "Ge", "Ge", "Ge", "Ge", "Ge", "Ge", "Ge", "Ge", "Ge", "Ti", "Ge", "Ge", "Ge", "Ge", "Ge", "Ge", "Ge", "Ge", "Ge", "Ge", "Ge", "Ge", "Ti", "Ti", "Ti", "Ti", "Ti", "Ti", "Ti", "Ti", "Ti", "Ti", "Ti", "Ti", "Ti", "N", "N", "N", "N", "N", "N", "N", "N", "N", "N", "N", "N", "N", "Ti", "Ti", "Ti", "Ti", "Ti", "Ti", "Ti", "Ti", "Ti", "Ti", "Ti", "Ti", "Ti", "Al", "Al", "Al", "Al", "Al", "Al", "Al", "Al", "Al", "Al", "Al", "Al", "Al", "Ti", "Ti", "Ti", "Ti", "Ti", "Ti", "Ti", "Ti", "Ti", "Ti", "Ti", "Ti", "Ti", "N", "N", "N", "N", "N", "N", "N", "N", "N", "N", "N", "N", "N", "Ti", "Ti", "Ti", "Ti", "Ti", "Ti", "Ti", "Ti", "Ti", "Ti", "Ti", "Ti", "Ti", "Al", "Al", "Al", "Al", "Al", "Al", "Al", "Al", "Al", "Al", "Al", "Al", "Al", "Ti", "Ti", "Ti", "Ti", "Ti", "Ti", "Ti", "Ti", "Ti", "Ti", "Ti", "Ti", "Ti", "N", "N", "N", "N", "N", "N", "N", "N", "N", "N", "N", "N", "N", "Ti", "Ti", "Ti", "Ti", "Ti", "Ti", "Ti", "Ti", "Ti", "Ti", "Ti", "Ti", "Ti", "Al", "Al", "Al", "Al", "Al", "Al", "Al", "Al", "Al", "Al", "Al", "Al", "Al"], "cartesian_positions_angstrom": [[-4.154, 7.226, -15.569], [-9.547, 1.615, -15.552], [-1.672, 5.613, -15.543], [-6.778, 5.889, -15.54], [-1.996, -0.248, -15.536], [-6.93, 2.943, -15.535], [-4.304, 4.281, -15.535], [-7.396, -5.864, -15.52], [-4.622, -1.591, -15.526], [-7.076, 0.003, -15.511], [-1.833, 2.678, -15.498], [-7.246, -2.937, -15.495], [-4.464, 1.347, -15.505], [-3.23, 8.657, -14.393], [-3.372, 5.718, -14.38], [-8.615, 3.039, -14.364], [-6.006, 4.375, -14.361], [-8.778, 0.083, -14.358], [-3.834, -3.115, -14.378], [-3.536, 2.758, -14.326], [-6.469, -4.452, -14.332], [-1.058, 1.167, -14.327], [-0.909, 4.096, -14.318], [-3.692, -0.164, -14.332], [-6.158, 1.438, -14.332], [-6.31, -1.505, -14.321], [-2.458, 7.155, -13.228], [-2.276, 10.05, -13.209], [-2.908, -1.697, -13.197], [-5.057, 5.798, -13.191], [-7.682, 4.461, -13.174], [-2.622, 4.214, -13.183], [-7.875, 1.511, -13.17], [-5.243, 2.893, -13.149], [-5.506, -3.04, -13.187], [-8.031, -1.424, -13.128], [-2.751, 1.236, -13.118], [-5.388, -0.06, -13.122], [-8.161, -4.38, -13.063], [-4.068, 7.154, -11.126], [-1.867, 5.712, -11.088], [-1.873, -0.432, -11.084], [-7.371, -6.098, -11.089], [-1.97, 2.816, -11.059], [-7.243, -0.007, -11.049], [-4.542, -1.546, -11.066], [-6.643, 5.827, -11.054], [-4.416, 1.523, -11.016], [-7.02, -2.877, -11.033], [-7.058, 2.926, -11.048], [-1.587, 8.546, -10.676], [-4.364, 4.266, -10.639], [-4.028, 0.086, -8.808], [-6.072, -3.422, -8.713], [-8.003, -6.76, -8.672], [-6.136, 3.452, -8.682], [-1.99, 3.436, -8.637], [-4.059, 7.07, -8.644], [-7.922, 0.039, -8.63], [-1.966, 8.196, -7.861], [-4.007, 4.682, -7.86], [-4.082, -2.194, -7.811], [-8.046, -2.282, -7.776], [-2.052, 1.153, -7.772], [-5.967, 1.19, -7.735], [-8.015, 4.72, -7.746], [-8.027, -2.317, -5.325], [-2.007, 8.11, -5.325], [-6.02, 1.158, -5.325], [-8.027, 4.634, -5.325], [-2.007, 1.158, -5.325], [-4.013, 4.634, -5.325], [-4.013, -2.317, -5.325], [-6.02, -1.158, -4.506], [-8.027, 2.317, -4.506], [-4.013, 2.317, -4.506], [-6.02, 5.793, -4.506], [-8.027, -4.634, -4.506], [-2.007, 5.793, -4.506], [-2.007, -1.158, -4.506], [-6.02, -1.158, -2.048], [-8.027, 2.317, -2.048], [-4.013, 2.317, -2.048], [-6.02, 5.793, -2.048], [-8.027, -4.634, -2.048], [-2.007, 5.793, -2.048], [-2.007, -1.158, -2.048], [-4.013, 0.0, -1.229], [-6.02, 3.476, -1.229], [-2.007, 3.476, -1.229], [-4.013, 6.951, -1.229], [-6.02, -3.476, -1.229], [-8.027, 0.0, -1.229], [-2.007, 10.427, -1.229], [-4.013, 0.0, 1.229], [-6.02, 3.476, 1.229], [-2.007, 3.476, 1.229], [-4.013, 6.951, 1.229], [-6.02, -3.476, 1.229], [-8.027, 0.0, 1.229], [0.0, 0.0, 1.229], [-2.007, 1.158, 2.048], [-4.013, 4.634, 2.048], [-8.027, -2.317, 2.048], [-2.007, 8.11, 2.048], [-4.013, -2.317, 2.048], [-6.02, 1.158, 2.048], [-8.027, 4.634, 2.048], [-2.007, 1.158, 4.506], [-4.013, 4.634, 4.506], [-8.027, -2.317, 4.506], [-2.007, 8.11, 4.506], [-4.013, -2.317, 4.506], [-6.02, 1.158, 4.506], [-8.027, 4.634, 4.506], [-8.027, -4.634, 5.325], [-2.007, 5.793, 5.325], [-6.02, -1.158, 5.325], [-8.027, 2.317, 5.325], [-2.007, -1.158, 5.325], [-4.013, 2.317, 5.325], [-6.02, 5.793, 5.325], [-6.049, 5.871, 7.792], [-8.061, 2.293, 7.746], [-6.094, -1.186, 7.79], [-2.007, 5.833, 7.765], [-2.001, -1.175, 7.757], [-4.031, 2.33, 7.873], [-6.024, -3.453, 8.8], [-1.999, 10.363, 8.69], [-4.058, -0.091, 8.616], [-1.926, 3.506, 8.615], [-6.123, 3.548, 8.618], [-7.968, -4.668, 7.819], [-4.003, 6.981, 8.7], [-8.072, 0.021, 8.729], [-4.125, 2.314, 10.643], [-4.491, -3.636, 11.065], [-3.927, 8.027, 11.043], [-6.906, -1.98, 11.049], [-9.333, 2.719, 11.046], [-3.994, 5.053, 11.061], [-6.506, 3.783, 11.078], [-6.596, 0.996, 11.044], [-1.191, 6.604, 11.053], [-4.245, -0.527, 11.069], [-1.632, 3.602, 11.082], [-7.115, -4.912, 11.068], [-1.798, 0.808, 11.052], [-5.387, -5.041, 13.158], [-4.766, 6.697, 13.178], [-5.221, -2.08, 13.155], [-2.145, 8.075, 13.112], [-7.864, -3.413, 13.166], [-7.548, 2.459, 13.138], [-0.02, 0.61, 13.188], [-7.666, -0.456, 13.192], [-4.92, 3.767, 13.205], [-2.296, 5.138, 13.158], [-5.046, 0.87, 13.197], [-2.602, -0.748, 13.152], [-2.472, 2.21, 13.21], [-6.157, -3.511, 14.346], [-5.701, 5.298, 14.363], [-8.328, 3.972, 14.343], [-3.528, -2.18, 14.34], [-3.066, 6.652, 14.345], [-5.987, -0.568, 14.363], [-8.478, 1.044, 14.344], [-0.763, 2.118, 14.371], [-8.624, -1.895, 14.35], [-0.913, -0.842, 14.347], [-5.865, 2.365, 14.365], [-3.222, 3.726, 14.371], [-3.367, 0.758, 14.368], [-4.461, -3.605, 15.524], [-7.091, -4.933, 15.528], [-6.634, 3.881, 15.54], [-6.927, -1.989, 15.529], [-9.252, 2.548, 15.518], [-3.842, 8.164, 15.518], [-3.997, 5.225, 15.54], [-1.376, 6.569, 15.523], [-6.778, 0.948, 15.539], [-4.3, -0.663, 15.542], [-1.527, 3.632, 15.551], [-1.687, 0.678, 15.546], [-4.152, 2.284, 15.558], [-2.303, 5.142, 17.781], [-2.458, 2.193, 17.784], [-2.608, -0.751, 17.78], [-4.774, 6.744, 17.775], [-4.927, 3.798, 17.782], [-5.082, 0.854, 17.781], [-5.236, -2.084, 17.775], [-5.387, -5.026, 17.774], [-7.555, 2.457, 17.776], [-7.709, -0.482, 17.775], [-7.859, -3.423, 17.776], [0.017, 0.589, 17.776], [-2.15, 8.075, 17.773], [-1.378, 6.564, 20.029], [-1.534, 3.622, 20.028], [-1.688, 0.679, 20.028], [-3.849, 8.165, 20.029], [-4.004, 5.227, 20.028], [-4.158, 2.284, 20.03], [-4.311, -0.657, 20.028], [-4.467, -3.597, 20.028], [-6.629, 3.889, 20.027], [-6.782, 0.948, 20.027], [-6.936, -1.992, 20.027], [-7.091, -4.934, 20.028], [-9.253, 2.552, 20.03], [-3.074, 6.648, 21.204], [-3.23, 3.708, 21.204], [-3.384, 0.766, 21.204], [-3.538, -2.175, 21.204], [-5.7, 5.311, 21.204], [-5.854, 2.371, 21.203], [-6.007, -0.57, 21.204], [-6.162, -3.511, 21.203], [-8.324, 3.975, 21.204], [-8.478, 1.034, 21.204], [-8.632, -1.906, 21.204], [-0.76, 2.104, 21.205], [-0.914, -0.838, 21.205], [-2.3, 5.131, 22.38], [-2.455, 2.19, 22.38], [-2.609, -0.752, 22.381], [-4.77, 6.735, 22.381], [-4.925, 3.793, 22.381], [-5.079, 0.853, 22.381], [-5.233, -2.088, 22.381], [-5.388, -5.029, 22.381], [-7.549, 2.458, 22.38], [-7.702, -0.483, 22.38], [-7.856, -3.424, 22.38], [0.015, 0.586, 22.381], [-2.146, 8.072, 22.382], [-1.378, 6.56, 24.625], [-1.532, 3.619, 24.624], [-1.687, 0.678, 24.626], [-3.848, 8.164, 24.626], [-4.002, 5.223, 24.625], [-4.156, 2.282, 24.625], [-4.311, -0.658, 24.627], [-4.464, -3.6, 24.625], [-6.626, 3.886, 24.626], [-6.78, 0.946, 24.626], [-6.934, -1.995, 24.625], [-7.089, -4.936, 24.626], [-9.25, 2.55, 24.626], [-2.302, 5.13, 26.87], [-2.456, 2.19, 26.87], [-2.61, -0.751, 26.872], [-4.772, 6.734, 26.871], [-4.927, 3.793, 26.87], [-5.081, 0.853, 26.872], [-5.235, -2.088, 26.872], [-5.389, -5.029, 26.87], [-7.551, 2.457, 26.872], [-7.706, -0.484, 26.871], [-7.859, -3.424, 26.871], [0.013, 0.586, 26.872], [-2.148, 8.072, 26.87], [-3.077, 6.647, 28.046], [-3.233, 3.707, 28.047], [-3.386, 0.767, 28.048], [-3.54, -2.175, 28.048], [-5.701, 5.31, 28.048], [-5.856, 2.37, 28.049], [-6.011, -0.57, 28.048], [-6.165, -3.511, 28.049], [-8.326, 3.974, 28.048], [-8.48, 1.033, 28.048], [-8.635, -1.908, 28.048], [-0.762, 2.104, 28.048], [-0.916, -0.839, 28.049], [-1.384, 6.561, 29.224], [-1.538, 3.62, 29.224], [-1.69, 0.681, 29.225], [-3.851, 8.163, 29.225], [-4.006, 5.223, 29.224], [-4.162, 2.284, 29.224], [-4.315, -0.656, 29.226], [-4.47, -3.6, 29.224], [-6.63, 3.887, 29.224], [-6.787, 0.948, 29.225], [-6.941, -1.993, 29.223], [-7.093, -4.935, 29.225], [-9.255, 2.55, 29.225], [-2.312, 5.14, 31.486], [-2.465, 2.197, 31.475], [-2.612, -0.751, 31.465], [-4.776, 6.732, 31.478], [-4.931, 3.805, 31.482], [-5.092, 0.861, 31.471], [-5.24, -2.094, 31.468], [-5.395, -5.032, 31.477], [-7.554, 2.468, 31.482], [-7.716, -0.481, 31.48], [-7.869, -3.426, 31.474], [0.015, 0.584, 31.473], [-2.146, 8.068, 31.481]]}}, {"contact_face": "(0001)", "contact_strains_percent": [-1.1, -1.1], "area_angstrom2": 97.6, "formula": "Al39Ge108N52Ti106", "electron_barrier_eV": 0.48, "hole_barrier_eV": 0.18, "interface_energy_J_per_m2": -0.75, "rough_electron_barriers_at_the_semiconductors_upper_and_lower_faces_from_the_field_in_its_middle_eV": [0.82, 0.14], "depth_of_the_deepest_atom_whose_bonding_differs_from_the_bulks_angstrom": 4.1, "k_mesh": [4, 4, 1], "largest_force_eV_per_angstrom": 0.055, "relaxation_settled": true, "thickest_mixed_layer_angstrom": 0.6, "contact_atoms": 197, "contact_atoms_over_3.6_angstrom_from_the_semiconductors": 166, "structure_from_the_learned_potential": {"lattice_angstrom": [[-2.007, 10.427, 0.0], [-8.027, -6.951, 0.0], [-1.897, 1.789, 49.278]], "species": ["Ti", "Ti", "Ti", "Ti", "Ti", "Ti", "Ti", "Ti", "Ti", "Ti", "Ti", "Ti", "Ti", "N", "N", "N", "N", "N", "N", "N", "N", "N", "N", "N", "N", "N", "Ti", "Ti", "Ti", "Ti", "Ti", "Ti", "Ti", "Ti", "Ti", "Ti", "Ti", "Ti", "Ti", "Ge", "Ge", "Ge", "Ge", "Ge", "Ge", "Ge", "Ge", "Ge", "Ge", "Ge", "Ti", "Ti", "Ge", "Ge", "Ge", "Ge", "Ge", "Ge", "Ge", "Ge", "Ge", "Ge", "Ge", "Ge", "Ge", "Ge", "Ge", "Ge", "Ge", "Ge", "Ge", "Ge", "Ge", "Ge", "Ge", "Ge", "Ge", "Ge", "Ge", "Ge", "Ge", "Ge", "Ge", "Ge", "Ge", "Ge", "Ge", "Ge", "Ge", "Ge", "Ge", "Ge", "Ge", "Ge", "Ge", "Ge", "Ge", "Ge", "Ge", "Ge", "Ge", "Ge", "Ge", "Ge", "Ge", "Ge", "Ge", "Ge", "Ge", "Ge", "Ge", "Ge", "Ge", "Ge", "Ge", "Ge", "Ge", "Ge", "Ge", "Ge", "Ge", "Ge", "Ge", "Ge", "Ge", "Ge", "Ge", "Ge", "Ge", "Ge", "Ge", "Ge", "Ge", "Ge", "Ge", "Ge", "Ge", "Ge", "Ge", "Ge", "Ge", "Ge", "Ge", "Ge", "Ge", "Ge", "Ge", "Ge", "Ge", "Ti", "Ti", "Ti", "Ti", "Ti", "Ti", "Ti", "Ti", "Ti", "Ti", "Ti", "Ti", "Ti", "N", "N", "N", "N", "N", "N", "N", "N", "N", "N", "N", "N", "N", "Ti", "Ti", "Ti", "Ti", "Ti", "Ti", "Ti", "Ti", "Ti", "Ti", "Ti", "Ti", "Ti", "Al", "Al", "Al", "Al", "Al", "Al", "Al", "Al", "Al", "Al", "Al", "Al", "Al", "Ti", "Ti", "Ti", "Ti", "Ti", "Ti", "Ti", "Ti", "Ti", "Ti", "Ti", "Ti", "Ti", "N", "N", "N", "N", "N", "N", "N", "N", "N", "N", "N", "N", "N", "Ti", "Ti", "Ti", "Ti", "Ti", "Ti", "Ti", "Ti", "Ti", "Ti", "Ti", "Ti", "Ti", "Al", "Al", "Al", "Al", "Al", "Al", "Al", "Al", "Al", "Al", "Al", "Al", "Al", "Ti", "Ti", "Ti", "Ti", "Ti", "Ti", "Ti", "Ti", "Ti", "Ti", "Ti", "Ti", "Ti", "N", "N", "N", "N", "N", "N", "N", "N", "N", "N", "N", "N", "N", "Ti", "Ti", "Ti", "Ti", "Ti", "Ti", "Ti", "Ti", "Ti", "Ti", "Ti", "Ti", "Ti", "Al", "Al", "Al", "Al", "Al", "Al", "Al", "Al", "Al", "Al", "Al", "Al", "Al"], "cartesian_positions_angstrom": [[-7.839, -1.864, -15.585], [-6.131, 0.561, -15.582], [-4.873, -2.142, -15.58], [-6.594, -4.559, -15.563], [-1.507, 2.671, -15.559], [-4.429, 2.967, -15.557], [-3.171, 0.274, -15.554], [-2.741, 5.359, -15.544], [-7.368, 3.222, -15.542], [-5.659, 5.62, -15.54], [-9.06, 0.81, -15.541], [-0.27, -0.004, -15.529], [-3.962, 8.029, -15.527], [-6.268, -1.153, -14.473], [-4.575, 1.284, -14.413], [-7.994, -3.573, -14.413], [-5.053, -3.832, -14.389], [-9.203, -0.878, -14.373], [-3.34, -1.421, -14.366], [-7.517, 1.518, -14.369], [-2.895, 3.664, -14.362], [-5.823, 3.942, -14.352], [-8.762, 4.19, -14.348], [-1.649, 0.975, -14.34], [-4.128, 6.343, -14.336], [-2.427, 8.738, -14.334], [-4.735, -0.4, -13.298], [-6.46, -2.839, -13.287], [-1.339, 4.378, -13.226], [-5.968, 2.251, -13.211], [-7.591, -0.22, -13.202], [-3.041, 1.967, -13.183], [-8.144, -5.238, -13.177], [-5.549, 7.31, -13.172], [-2.556, 7.039, -13.169], [-8.909, 2.484, -13.172], [-7.222, 4.922, -13.147], [-4.271, 4.654, -13.142], [-1.816, -0.729, -13.081], [-5.663, -1.536, -11.251], [-4.412, 2.947, -11.113], [-7.351, 3.106, -11.106], [-1.594, 2.744, -11.101], [-8.799, 0.662, -11.119], [-6.581, -4.315, -11.089], [-3.319, 0.084, -11.087], [-2.606, 5.407, -11.084], [-4.103, 7.783, -11.056], [-0.121, 0.153, -11.03], [-5.786, 5.61, -10.989], [-8.1, -1.978, -10.564], [-6.012, 0.927, -10.502], [-5.999, 3.568, -8.869], [-6.016, -3.574, -8.699], [-8.06, 0.039, -8.68], [-1.977, 3.412, -8.66], [-3.982, 7.019, -8.676], [-3.924, -0.015, -8.64], [-10.028, 3.471, -8.581], [-3.983, 4.654, -7.829], [-5.993, 1.22, -7.82], [-7.993, -2.367, -7.8], [-4.018, -2.337, -7.81], [-8.005, 4.586, -7.761], [-1.999, 8.123, -7.77], [-1.97, 1.151, -7.738], [-8.027, -2.317, -5.325], [-2.007, 8.11, -5.325], [-6.02, 1.158, -5.325], [-8.027, 4.634, -5.325], [-2.007, 1.158, -5.325], [-4.013, 4.634, -5.325], [-4.013, -2.317, -5.325], [-6.02, -1.158, -4.506], [-8.027, 2.317, -4.506], [-4.013, 2.317, -4.506], [-6.02, 5.793, -4.506], [-8.027, -4.634, -4.506], [-2.007, 5.793, -4.506], [-2.007, -1.158, -4.506], [-6.02, -1.158, -2.048], [-8.027, 2.317, -2.048], [-4.013, 2.317, -2.048], [-6.02, 5.793, -2.048], [-8.027, -4.634, -2.048], [-2.007, 5.793, -2.048], [-2.007, -1.158, -2.048], [-4.013, 0.0, -1.229], [-6.02, 3.476, -1.229], [-2.007, 3.476, -1.229], [-4.013, 6.951, -1.229], [-6.02, -3.476, -1.229], [-8.027, 0.0, -1.229], [-2.007, 10.427, -1.229], [-4.013, 0.0, 1.229], [-6.02, 3.476, 1.229], [-2.007, 3.476, 1.229], [-4.013, 6.951, 1.229], [-6.02, -3.476, 1.229], [-8.027, 0.0, 1.229], [0.0, 0.0, 1.229], [-2.007, 1.158, 2.048], [-4.013, 4.634, 2.048], [-8.027, -2.317, 2.048], [-2.007, 8.11, 2.048], [-4.013, -2.317, 2.048], [-6.02, 1.158, 2.048], [-8.027, 4.634, 2.048], [-2.007, 1.158, 4.506], [-4.013, 4.634, 4.506], [-8.027, -2.317, 4.506], [-2.007, 8.11, 4.506], [-4.013, -2.317, 4.506], [-6.02, 1.158, 4.506], [-8.027, 4.634, 4.506], [-8.027, -4.634, 5.325], [-2.007, 5.793, 5.325], [-6.02, -1.158, 5.325], [-8.027, 2.317, 5.325], [-2.007, -1.158, 5.325], [-4.013, 2.317, 5.325], [-6.02, 5.793, 5.325], [-2.017, -1.164, 7.722], [-6.025, -1.152, 7.728], [-6.025, 5.789, 7.729], [-3.996, 2.351, 7.835], [-1.994, 5.762, 7.839], [-8.064, -4.634, 7.846], [-8.03, 2.318, 7.898], [-4.011, -0.043, 8.554], [-4.064, 6.968, 8.557], [-5.982, -3.441, 8.557], [-0.06, -0.046, 8.717], [-7.982, -0.017, 8.735], [-6.03, 3.527, 8.741], [-2.01, 3.476, 8.96], [-3.844, -0.428, 11.028], [-5.71, -3.088, 11.028], [-4.478, 7.061, 11.029], [-6.853, -0.294, 11.075], [-6.336, 4.673, 11.079], [-2.855, 9.618, 11.073], [-5.116, 2.078, 11.115], [-1.681, 6.913, 11.118], [-7.232, -5.425, 11.128], [-3.42, 4.445, 11.118], [-8.501, -2.698, 11.119], [-2.117, 1.801, 11.121], [-8.026, 2.34, 11.197], [-2.459, -1.575, 13.142], [-5.407, -1.313, 13.145], [-6.167, 6.431, 13.146], [-9.563, 1.63, 13.263], [-6.64, 1.362, 13.261], [-7.87, 4.026, 13.266], [-3.702, 1.106, 13.242], [-3.226, 6.162, 13.242], [-7.109, -3.726, 13.246], [-4.941, 3.747, 13.255], [-0.752, 0.834, 13.256], [-8.346, -1.036, 13.257], [-2.004, 3.498, 13.264], [-4.011, -2.294, 14.344], [-5.246, 0.369, 14.404], [-3.096, 7.87, 14.404], [-5.7, -4.694, 14.407], [-2.314, 0.106, 14.401], [-4.79, 5.462, 14.402], [-6.938, -2.022, 14.403], [-9.41, 3.324, 14.441], [-8.184, 0.65, 14.44], [-6.482, 3.048, 14.441], [-3.55, 2.784, 14.434], [-0.613, 2.519, 14.435], [-1.852, 5.194, 14.434], [-3.857, -0.617, 15.57], [-4.641, 7.16, 15.57], [-5.541, -3.0, 15.572], [-2.942, 9.555, 15.6], [-6.782, -0.342, 15.6], [-6.323, 4.756, 15.602], [-8.025, 2.339, 15.628], [-1.706, 6.888, 15.616], [-5.091, 2.062, 15.616], [-7.245, -5.408, 15.618], [-2.16, 1.798, 15.612], [-3.4, 4.482, 15.612], [-8.482, -2.737, 15.613], [-3.249, 6.177, 17.838], [-2.475, -1.585, 17.83], [-6.171, 6.447, 17.831], [-7.865, 4.039, 17.844], [-9.575, 1.627, 17.844], [-3.702, 1.08, 17.838], [-5.393, -1.319, 17.831], [-7.088, -3.714, 17.838], [-0.77, 0.822, 17.841], [-4.938, 3.767, 17.841], [-6.631, 1.352, 17.844], [-8.331, -1.046, 17.841], [-2.004, 3.498, 17.841], [-1.696, 6.88, 20.077], [-2.931, 9.553, 20.078], [-4.629, 7.148, 20.078], [-6.325, 4.743, 20.078], [-8.024, 2.335, 20.078], [-2.158, 1.8, 20.077], [-3.856, -0.607, 20.078], [-5.553, -3.012, 20.078], [-7.252, -5.418, 20.077], [-3.393, 4.474, 20.077], [-5.09, 2.067, 20.078], [-6.788, -0.34, 20.078], [-8.486, -2.745, 20.077], [-3.086, 7.861, 21.251], [-2.314, 0.108, 21.251], [-4.011, -2.298, 21.252], [-5.709, -4.704, 21.251], [-9.414, 3.316, 21.25], [-3.548, 2.782, 21.25], [-5.246, 0.375, 21.251], [-6.944, -2.031, 21.251], [-0.616, 2.514, 21.25], [-4.783, 5.456, 21.251], [-6.481, 3.049, 21.25], [-8.179, 0.642, 21.25], [-1.85, 5.187, 21.25], [-3.239, 6.168, 22.425], [-2.467, -1.586, 22.426], [-6.172, 6.435, 22.426], [-7.87, 4.029, 22.424], [-9.568, 1.622, 22.425], [-3.702, 1.088, 22.425], [-5.4, -1.318, 22.426], [-7.098, -3.725, 22.425], [-0.769, 0.82, 22.425], [-4.937, 3.762, 22.425], [-6.635, 1.355, 22.425], [-8.333, -1.051, 22.425], [-2.004, 3.494, 22.424], [-1.697, 6.882, 24.66], [-2.932, 9.556, 24.659], [-4.63, 7.15, 24.66], [-6.328, 4.743, 24.659], [-8.026, 2.337, 24.659], [-2.16, 1.803, 24.659], [-3.858, -0.604, 24.659], [-5.556, -3.01, 24.66], [-7.254, -5.416, 24.659], [-3.395, 4.476, 24.659], [-5.093, 2.07, 24.659], [-6.791, -0.336, 24.66], [-8.489, -2.742, 24.659], [-3.241, 6.167, 26.899], [-2.469, -1.587, 26.898], [-6.174, 6.434, 26.898], [-7.872, 4.028, 26.899], [-9.57, 1.622, 26.899], [-3.704, 1.087, 26.898], [-5.402, -1.319, 26.898], [-7.1, -3.726, 26.898], [-0.771, 0.819, 26.898], [-4.939, 3.761, 26.899], [-6.637, 1.354, 26.899], [-8.335, -1.052, 26.899], [-2.006, 3.493, 26.898], [-3.087, 7.862, 28.073], [-2.315, 0.108, 28.072], [-4.013, -2.298, 28.072], [-5.711, -4.704, 28.073], [-9.416, 3.317, 28.073], [-3.549, 2.782, 28.072], [-5.247, 0.376, 28.072], [-6.946, -2.031, 28.073], [-0.618, 2.514, 28.072], [-4.784, 5.456, 28.073], [-6.482, 3.05, 28.073], [-8.18, 0.643, 28.074], [-1.852, 5.188, 28.073], [-1.698, 6.88, 29.249], [-2.933, 9.555, 29.248], [-4.63, 7.149, 29.248], [-6.327, 4.743, 29.248], [-8.025, 2.336, 29.248], [-2.16, 1.8, 29.248], [-3.857, -0.606, 29.247], [-5.556, -3.012, 29.247], [-7.255, -5.418, 29.248], [-3.395, 4.473, 29.248], [-5.091, 2.068, 29.247], [-6.789, -0.339, 29.248], [-8.489, -2.746, 29.248], [-3.251, 6.165, 31.481], [-2.469, -1.582, 31.491], [-6.172, 6.442, 31.485], [-7.874, 4.041, 31.481], [-9.577, 1.63, 31.478], [-3.696, 1.083, 31.49], [-5.389, -1.323, 31.484], [-7.097, -3.729, 31.487], [-0.774, 0.822, 31.491], [-4.937, 3.761, 31.483], [-6.626, 1.357, 31.477], [-8.332, -1.06, 31.476], [-2.01, 3.484, 31.486]]}, "structure_relaxed_in_r2scan": {"lattice_angstrom": [[-2.007, 10.427, 0.0], [-8.027, -6.951, 0.0], [-1.922, 1.807, 49.308]], "species": ["Ti", "Ti", "Ti", "Ti", "Ti", "Ti", "Ti", "Ti", "Ti", "Ti", "Ti", "Ti", "Ti", "N", "N", "N", "N", "N", "N", "N", "N", "N", "N", "N", "N", "N", "Ti", "Ti", "Ti", "Ti", "Ti", "Ti", "Ti", "Ti", "Ti", "Ti", "Ti", "Ti", "Ti", "Ge", "Ge", "Ge", "Ge", "Ge", "Ge", "Ge", "Ge", "Ge", "Ge", "Ge", "Ti", "Ti", "Ge", "Ge", "Ge", "Ge", "Ge", "Ge", "Ge", "Ge", "Ge", "Ge", "Ge", "Ge", "Ge", "Ge", "Ge", "Ge", "Ge", "Ge", "Ge", "Ge", "Ge", "Ge", "Ge", "Ge", "Ge", "Ge", "Ge", "Ge", "Ge", "Ge", "Ge", "Ge", "Ge", "Ge", "Ge", "Ge", "Ge", "Ge", "Ge", "Ge", "Ge", "Ge", "Ge", "Ge", "Ge", "Ge", "Ge", "Ge", "Ge", "Ge", "Ge", "Ge", "Ge", "Ge", "Ge", "Ge", "Ge", "Ge", "Ge", "Ge", "Ge", "Ge", "Ge", "Ge", "Ge", "Ge", "Ge", "Ge", "Ge", "Ge", "Ge", "Ge", "Ge", "Ge", "Ge", "Ge", "Ge", "Ge", "Ge", "Ge", "Ge", "Ge", "Ge", "Ge", "Ge", "Ge", "Ge", "Ge", "Ge", "Ge", "Ge", "Ge", "Ge", "Ge", "Ge", "Ge", "Ge", "Ti", "Ti", "Ti", "Ti", "Ti", "Ti", "Ti", "Ti", "Ti", "Ti", "Ti", "Ti", "Ti", "N", "N", "N", "N", "N", "N", "N", "N", "N", "N", "N", "N", "N", "Ti", "Ti", "Ti", "Ti", "Ti", "Ti", "Ti", "Ti", "Ti", "Ti", "Ti", "Ti", "Ti", "Al", "Al", "Al", "Al", "Al", "Al", "Al", "Al", "Al", "Al", "Al", "Al", "Al", "Ti", "Ti", "Ti", "Ti", "Ti", "Ti", "Ti", "Ti", "Ti", "Ti", "Ti", "Ti", "Ti", "N", "N", "N", "N", "N", "N", "N", "N", "N", "N", "N", "N", "N", "Ti", "Ti", "Ti", "Ti", "Ti", "Ti", "Ti", "Ti", "Ti", "Ti", "Ti", "Ti", "Ti", "Al", "Al", "Al", "Al", "Al", "Al", "Al", "Al", "Al", "Al", "Al", "Al", "Al", "Ti", "Ti", "Ti", "Ti", "Ti", "Ti", "Ti", "Ti", "Ti", "Ti", "Ti", "Ti", "Ti", "N", "N", "N", "N", "N", "N", "N", "N", "N", "N", "N", "N", "N", "Ti", "Ti", "Ti", "Ti", "Ti", "Ti", "Ti", "Ti", "Ti", "Ti", "Ti", "Ti", "Ti", "Al", "Al", "Al", "Al", "Al", "Al", "Al", "Al", "Al", "Al", "Al", "Al", "Al"], "cartesian_positions_angstrom": [[-7.813, -1.875, -15.556], [-6.11, 0.541, -15.559], [-4.853, -2.148, -15.558], [-6.569, -4.569, -15.524], [-1.481, 2.658, -15.518], [-4.403, 2.953, -15.514], [-3.158, 0.265, -15.517], [-2.723, 5.355, -15.504], [-7.35, 3.207, -15.509], [-5.636, 5.61, -15.487], [-9.039, 0.796, -15.513], [-0.245, -0.011, -15.479], [-3.942, 8.021, -15.479], [-6.246, -1.169, -14.433], [-4.551, 1.261, -14.377], [-7.969, -3.584, -14.375], [-5.028, -3.843, -14.351], [-9.182, -0.894, -14.339], [-3.319, -1.436, -14.333], [-7.492, 1.497, -14.342], [-2.867, 3.65, -14.328], [-5.796, 3.928, -14.321], [-8.736, 4.172, -14.315], [-1.62, 0.965, -14.308], [-4.103, 6.337, -14.289], [-2.401, 8.727, -14.304], [-4.727, -0.428, -13.254], [-6.429, -2.843, -13.258], [-1.307, 4.362, -13.194], [-5.941, 2.22, -13.195], [-7.569, -0.243, -13.167], [-3.014, 1.942, -13.146], [-8.103, -5.242, -13.125], [-5.539, 7.308, -13.118], [-2.529, 7.036, -13.125], [-8.869, 2.447, -13.137], [-7.203, 4.891, -13.111], [-4.244, 4.638, -13.088], [-1.79, -0.734, -13.064], [-5.563, -1.637, -11.21], [-4.418, 2.863, -11.083], [-7.3, 3.103, -11.099], [-1.533, 2.732, -11.108], [-8.734, 0.575, -11.086], [-6.491, -4.288, -11.086], [-3.392, 0.111, -11.072], [-2.551, 5.403, -11.044], [-4.04, 7.816, -11.043], [-0.098, 0.044, -11.047], [-5.77, 5.613, -10.947], [-8.019, -2.039, -10.574], [-6.066, 0.827, -10.584], [-6.035, 3.58, -8.838], [-6.027, -3.533, -8.688], [-8.069, 0.073, -8.638], [-1.985, 3.451, -8.684], [-4.018, 7.002, -8.677], [-3.954, 0.0, -8.629], [-10.047, 3.486, -8.591], [-3.997, 4.643, -7.829], [-6.001, 1.263, -7.822], [-8.014, -2.326, -7.8], [-4.027, -2.324, -7.805], [-8.035, 4.614, -7.757], [-2.035, 8.133, -7.759], [-1.987, 1.176, -7.745], [-8.027, -2.317, -5.325], [-2.007, 8.11, -5.325], [-6.02, 1.158, -5.325], [-8.027, 4.634, -5.325], [-2.007, 1.158, -5.325], [-4.013, 4.634, -5.325], [-4.013, -2.317, -5.325], [-6.02, -1.158, -4.506], [-8.027, 2.317, -4.506], [-4.013, 2.317, -4.506], [-6.02, 5.793, -4.506], [-8.027, -4.634, -4.506], [-2.007, 5.793, -4.506], [-2.007, -1.158, -4.506], [-6.02, -1.158, -2.048], [-8.027, 2.317, -2.048], [-4.013, 2.317, -2.048], [-6.02, 5.793, -2.048], [-8.027, -4.634, -2.048], [-2.007, 5.793, -2.048], [-2.007, -1.158, -2.048], [-4.013, 0.0, -1.229], [-6.02, 3.476, -1.229], [-2.007, 3.476, -1.229], [-4.013, 6.951, -1.229], [-6.02, -3.476, -1.229], [-8.027, 0.0, -1.229], [-2.007, 10.427, -1.229], [-4.013, 0.0, 1.229], [-6.02, 3.476, 1.229], [-2.007, 3.476, 1.229], [-4.013, 6.951, 1.229], [-6.02, -3.476, 1.229], [-8.027, 0.0, 1.229], [0.0, 0.0, 1.229], [-2.007, 1.158, 2.048], [-4.013, 4.634, 2.048], [-8.027, -2.317, 2.048], [-2.007, 8.11, 2.048], [-4.013, -2.317, 2.048], [-6.02, 1.158, 2.048], [-8.027, 4.634, 2.048], [-2.007, 1.158, 4.506], [-4.013, 4.634, 4.506], [-8.027, -2.317, 4.506], [-2.007, 8.11, 4.506], [-4.013, -2.317, 4.506], [-6.02, 1.158, 4.506], [-8.027, 4.634, 4.506], [-8.027, -4.634, 5.325], [-2.007, 5.793, 5.325], [-6.02, -1.158, 5.325], [-8.027, 2.317, 5.325], [-2.007, -1.158, 5.325], [-4.013, 2.317, 5.325], [-6.02, 5.793, 5.325], [-2.019, -1.16, 7.734], [-6.014, -1.162, 7.735], [-6.021, 5.802, 7.737], [-4.018, 2.36, 7.851], [-1.969, 5.773, 7.855], [-8.059, -4.658, 7.852], [-8.024, 2.322, 7.89], [-4.01, -0.032, 8.586], [-4.043, 6.965, 8.582], [-5.992, -3.454, 8.589], [-0.055, -0.063, 8.704], [-7.944, -0.015, 8.709], [-6.041, 3.553, 8.717], [-2.005, 3.467, 8.87], [-3.81, -0.457, 11.05], [-5.721, -3.05, 11.05], [-4.503, 7.027, 11.048], [-6.929, -0.299, 11.094], [-6.301, 4.613, 11.094], [-2.831, 9.653, 11.086], [-5.121, 2.026, 11.108], [-1.729, 6.942, 11.109], [-7.181, -5.419, 11.106], [-3.433, 4.396, 11.117], [-8.531, -2.67, 11.111], [-2.069, 1.812, 11.111], [-8.03, 2.332, 11.145], [-2.452, -1.584, 13.143], [-5.41, -1.302, 13.139], [-6.178, 6.427, 13.141], [-9.564, 1.64, 13.27], [-6.644, 1.357, 13.267], [-7.861, 4.027, 13.27], [-3.692, 1.095, 13.245], [-3.239, 6.163, 13.246], [-7.109, -3.713, 13.245], [-4.945, 3.738, 13.262], [-0.741, 0.83, 13.258], [-8.356, -1.025, 13.26], [-2.003, 3.5, 13.26], [-4.011, -2.294, 14.338], [-5.241, 0.366, 14.405], [-3.099, 7.868, 14.407], [-5.7, -4.688, 14.404], [-2.308, 0.103, 14.398], [-4.794, 5.458, 14.4], [-6.939, -2.017, 14.399], [-9.408, 3.327, 14.45], [-8.186, 0.65, 14.448], [-6.479, 3.044, 14.449], [-3.548, 2.777, 14.432], [-0.609, 2.522, 14.432], [-1.857, 5.197, 14.435], [-3.853, -0.618, 15.561], [-4.645, 7.156, 15.561], [-5.543, -2.995, 15.56], [-2.945, 9.554, 15.596], [-6.782, -0.34, 15.595], [-6.325, 4.759, 15.596], [-8.026, 2.34, 15.625], [-1.711, 6.888, 15.615], [-5.088, 2.059, 15.612], [-7.245, -5.404, 15.613], [-2.154, 1.798, 15.606], [-3.4, 4.476, 15.605], [-8.486, -2.734, 15.606], [-3.257, 6.175, 17.838], [-2.476, -1.589, 17.831], [-6.174, 6.45, 17.83], [-7.866, 4.038, 17.847], [-9.579, 1.628, 17.847], [-3.697, 1.074, 17.838], [-5.392, -1.319, 17.829], [-7.086, -3.71, 17.838], [-0.77, 0.823, 17.843], [-4.94, 3.765, 17.842], [-6.633, 1.35, 17.846], [-8.332, -1.046, 17.843], [-2.005, 3.497, 17.842], [-1.701, 6.881, 20.091], [-2.936, 9.554, 20.092], [-4.634, 7.148, 20.092], [-6.331, 4.744, 20.092], [-8.028, 2.336, 20.09], [-2.163, 1.801, 20.092], [-3.86, -0.606, 20.092], [-5.558, -3.01, 20.093], [-7.256, -5.415, 20.091], [-3.398, 4.475, 20.092], [-5.094, 2.068, 20.091], [-6.792, -0.338, 20.092], [-8.491, -2.743, 20.092], [-3.086, 7.862, 21.268], [-2.313, 0.109, 21.268], [-4.011, -2.297, 21.268], [-5.709, -4.703, 21.268], [-9.414, 3.318, 21.267], [-3.548, 2.782, 21.268], [-5.246, 0.376, 21.268], [-6.944, -2.03, 21.268], [-0.615, 2.515, 21.268], [-4.783, 5.457, 21.268], [-6.481, 3.05, 21.267], [-8.179, 0.644, 21.267], [-1.85, 5.189, 21.268], [-3.235, 6.17, 22.445], [-2.464, -1.584, 22.446], [-6.168, 6.437, 22.446], [-7.866, 4.031, 22.443], [-9.564, 1.624, 22.444], [-3.699, 1.089, 22.444], [-5.396, -1.316, 22.445], [-7.094, -3.722, 22.445], [-0.766, 0.822, 22.444], [-4.934, 3.764, 22.443], [-6.631, 1.357, 22.444], [-8.329, -1.049, 22.444], [-2.001, 3.496, 22.443], [-1.695, 6.881, 24.692], [-2.93, 9.553, 24.691], [-4.628, 7.148, 24.692], [-6.326, 4.742, 24.692], [-8.025, 2.336, 24.691], [-2.159, 1.801, 24.69], [-3.857, -0.605, 24.692], [-5.554, -3.012, 24.692], [-7.252, -5.418, 24.691], [-3.394, 4.475, 24.692], [-5.092, 2.069, 24.691], [-6.79, -0.337, 24.692], [-8.487, -2.744, 24.692], [-3.236, 6.169, 26.939], [-2.464, -1.584, 26.938], [-6.168, 6.436, 26.938], [-7.866, 4.03, 26.938], [-9.564, 1.624, 26.939], [-3.699, 1.09, 26.937], [-5.397, -1.317, 26.938], [-7.094, -3.725, 26.938], [-0.766, 0.822, 26.937], [-4.933, 3.762, 26.938], [-6.631, 1.357, 26.939], [-8.329, -1.051, 26.94], [-2.001, 3.495, 26.937], [-3.085, 7.863, 28.116], [-2.313, 0.109, 28.114], [-4.011, -2.297, 28.116], [-5.709, -4.704, 28.116], [-9.414, 3.317, 28.116], [-3.547, 2.783, 28.115], [-5.246, 0.376, 28.115], [-6.944, -2.031, 28.116], [-0.616, 2.514, 28.114], [-4.783, 5.456, 28.117], [-6.48, 3.05, 28.116], [-8.179, 0.643, 28.116], [-1.85, 5.188, 28.115], [-1.701, 6.88, 29.294], [-2.936, 9.556, 29.292], [-4.633, 7.15, 29.294], [-6.331, 4.744, 29.294], [-8.027, 2.338, 29.293], [-2.163, 1.801, 29.292], [-3.86, -0.603, 29.291], [-5.558, -3.011, 29.292], [-7.258, -5.417, 29.294], [-3.397, 4.474, 29.293], [-5.093, 2.07, 29.292], [-6.792, -0.337, 29.294], [-8.492, -2.746, 29.292], [-3.255, 6.166, 31.543], [-2.468, -1.581, 31.553], [-6.176, 6.443, 31.549], [-7.877, 4.041, 31.541], [-9.577, 1.63, 31.533], [-3.697, 1.085, 31.555], [-5.382, -1.323, 31.546], [-7.092, -3.721, 31.55], [-0.776, 0.829, 31.553], [-4.942, 3.763, 31.544], [-6.626, 1.358, 31.534], [-8.336, -1.057, 31.534], [-2.012, 3.481, 31.549]]}}], "notes_on_the_results": {"notes": ["at electron barriers under 0.28 eV the Fermi level is inside r²SCAN's own conduction band, whose electrons may hold the barrier up", "at hole barriers under 0.02 eV the Fermi level is inside r²SCAN's own valence band, whose holes may hold the barrier up", "a negative interface energy may mean that the two crystals gain by reacting, or may come from where a free chemical potential was put in its range. The barrier is that of the arrangements found, and another search could give a different one", "the search could add or remove atoms at the chemical potentials given, as if from a reservoir, and the interface energy includes what that gained; had the two crystals been their only source, with pure elements left over, the same cells would give 1.50 J/m², or less if those elements reacted in turn"]}, "run_times": ["structure search with the learned potential PET-MAD, 3 runs (139 to 305 atoms): 828 to 1,287 s each on 16 vCPUs (AMD EPYC, Intel Xeon).", "r²SCAN relaxation in our DFT code (139 atoms): 129 s on 16 vCPUs (AMD EPYC).", "r²SCAN single point in our DFT code (139 atoms): 1,075 s on 16 vCPUs (Intel Xeon).", "r²SCAN relaxation in our DFT code, 2 runs (305 atoms): 744 to 764 s each on 60 vCPUs (AMD EPYC, Intel Xeon).", "r²SCAN single point in our DFT code, 2 runs (305 atoms): 504 to 570 s each on 60 vCPUs (AMD EPYC)."]}